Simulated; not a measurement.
{"formula": "YWN3", "space_group": "C2/c", "property": "relaxed structure and formation energy", "method": {"name": "r²SCAN", "program": "our DFT code", "known_error": "On compounds other than oxides and halides in our tests, it missed measured formation enthalpies by 0.06 eV per atom and volumes by 1.6% on average. Its competing phases and elements may have used any of our builds. Put on one zero, their energies agreed within 0.13 meV per atom in nine of ten, but about one magnetic run in fifty ended in another state."}, "notes": ["A learned potential took the relaxation's first steps, and DFT finished it. No distortion of lower symmetry was looked for, except any that an order of spins or orbitals brings, so the crystal may be unstable against one.", "The values with spin–orbit coupling rest on a further run, with no atom moved. All the others leave it out. In our tests on six compounds, our DFT code and VASP differed by 0.01 eV per atom on average in the coupling's effect on the formation energy.", "The hull is built from a list of measured and predicted phases of these elements, in the same method. Most of those were relaxed by a learned potential and then loosely by DFT, which in a few left the potential's cell as it was.", "In our tests the cohesive energies of 22 transition metals missed by 0.4 eV per atom on average, and a compound carries its elements' errors in proportion.", "A label such as Y1 counts that element's sites, in the structure's order.", "The formation energy is relative to hcp Y (ferromagnetic in r²SCAN, unlike the real metal; the moments lower that metal by about 40 meV per Y atom), bcc W and N₂ molecules.", "The relaxed crystal is itself among the listed phases, one from the Materials Project.", "The gap in r²SCAN is typically 20 to 30% too narrow, by our tests."], "structure": {"cell": {"a": 10.997, "b": 9.484, "c": 6.237, "beta": 111.24}, "sites": [["Y", "4e", 0, 0.0893, 0.25], ["Y", "4e", 0, 0.7059, 0.25], ["W", "8f", 0.2091, 0.4093, 0.2321], ["N", "8f", 0.1112, 0.1097, 0.6535], ["N", "8f", 0.133, 0.2417, 0.154], ["N", "8f", 0.143, 0.5011, 0.4436]], "relaxed_in": "r²SCAN", "before_relaxation": {"source": "a calculated one from the Materials Project", "space_group": "C2/c", "cell": {"a": 11, "b": 9.481, "c": 6.239, "beta": 111.1}, "sites": [["Y", "4e", 0, 0.089, 0.25], ["Y", "4e", 0, 0.7054, 0.25], ["W", "8f", 0.209, 0.409, 0.2331], ["N", "8f", 0.111, 0.1098, 0.6531], ["N", "8f", 0.1331, 0.2407, 0.1529], ["N", "8f", 0.142, 0.4997, 0.4453]]}}, "values": {"formation_energy_eV_per_atom": -1.209, "energy_above_hull_meV_per_atom": 14, "cohesive_energy_eV_per_atom": 6.5, "band_gap_eV": 2.72, "gap_is_direct": false, "least_direct_gap_eV": 2.86, "density_g_per_cm3": 6.9, "volume_Å3_per_atom": 15.16, "magnetic_order": "none", "formation_energy_with_spin_orbit_eV_per_atom": -1.198, "band_gap_with_spin_orbit_eV": 2.7, "least_direct_gap_with_spin_orbit_eV": 2.83, "dimensions_of_bonding": 3, "is_polar": false, "nearest_neighbours_Å": {"W–N": 1.78, "Y–N": 2.28}, "neighbours": {"Y1": "6 N (2 at 2.28, 2 at 2.37 and 2 at 2.44 Å), 5 Y (2 at 3.55, 1 at 3.64 and 2 at 3.67 Å) and 4 W (2 at 3.59 and 2 at 3.63 Å) [YN₆ octahedron, angles 79 to 102°]", "Y2": "6 N (2 at 2.33, 2 at 2.46 and 2 at 2.52 Å), 2 W at 3.24 Å and 3 Y (1 at 3.64 and 2 at 3.67 Å) [4 more W at 3.66 to 3.70 Å]", "W": "4 N at 1.78 to 1.93 Å, 5 Y at 3.24 to 3.70 Å and 2 W at 3.56 Å [WN₄ tetrahedron, angles 99 to 114°]", "N1": "1 W at 1.85 Å and 3 Y (1 at 2.33, 1 at 2.37 and 1 at 2.44 Å)", "N2": "1 W at 1.78 Å and 2 Y at 2.28 and 2.46 Å", "N3": "2 W at 1.88 and 1.93 Å (138° apart) and 1 Y at 2.52 Å"}, "lowest_mixture_of_other_formulas": [{"formula": "W2N3", "space_group": "Cm", "share_of_atoms": 0.5, "formation_energy_eV_per_atom": -0.562, "structure_is_from": "the Materials Project"}, {"formula": "YN", "space_group": "Fm-3m", "share_of_atoms": 0.4, "formation_energy_eV_per_atom": -1.959, "structure_is_from": "the Materials Project"}, {"formula": "N2", "space_group": "Pa-3", "share_of_atoms": 0.1, "formation_energy_eV_per_atom": -0.016, "structure_is_from": "the Materials Project"}], "energy_above_that_mixture_meV_per_atom": -143}, "notes_on_the_results": {"notes": ["Through its 6 N, Y1 shares edges with 5 Y, and corners with 6 W. Through its 6 N, Y2 shares edges with 3 Y and 2 W, and corners with 4 W. Through its 4 N, W shares an edge with 1 Y, and corners with 5 Y and 2 W (W–N–W 138°).", "The crystal lies 14 meV per atom above another structure of this formula, one from our own calculations in space group Pnma. That structure has a formation energy of −1.223 eV per atom and 14.8 Å³ per atom, and is listed with 20 atoms in its primitive cell. On its own mesh of k-points, that structure's gap is 2.4 eV in r²SCAN.", "No moments survive from a start with parallel spins.", "The band gap is indirect, from a point near k = (0, 0.12, 0) to a point near k = (0.06, 0.6, 0.01). The least direct gap lies at a point near k = (0, 0.37, 0). Here k is in the reciprocal axes of the conventional cell."]}, "run_times": {"relaxation_and_ground_state": ["The learned potential PET-MAD, first guess at the structure, which DFT may not use (20 atoms): 12 s on 4 vCPUs (Intel Xeon).", "Our DFT code, r²SCAN single point, 2 runs (20 atoms): 10 s (120 k-points) and 19 s (36 k-points, spin-polarised) on 16 vCPUs (Intel Xeon).", "Our DFT code, r²SCAN single point (20 atoms, 24 k-points): 7 s on 4 vCPUs (Intel Xeon 6975P-C).", "Our DFT code, r²SCAN relaxation (20 atoms, 36 k-points, 7 steps): 16 s on 4 vCPUs (AMD EPYC 9R45).", "Our DFT code, r²SCAN single point with band energies, 3 runs (20 atoms, 36 k-points): from 13 s (bands at 40 k-points) to 33 s (bands at 89 k-points) on 4 vCPUs, summing to 74 s.", "Our DFT code, r²SCAN+SOC single point with band energies (20 atoms, 24 k-points, bands at 13 k-points): 4 s on one H100 GPU.", "Together these used 15 vCPU-minutes and 4 s of an H100."]}}